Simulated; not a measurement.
{"formula": "NiInTiS3", "space_group": "P2_1/m", "property": "plasma frequency and Fermi velocity", "method": {"name": "r²SCAN", "program": "The DFT code and BoltzTraP2 26.3.1", "known_error": "In our tests on 28 metals, its plasma frequencies missed the measured ones by 13% in the median and were mostly too high, most of all in the magnets Fe and FeSn, at 1.7 and 2.6 times the measured."}, "notes": ["BoltzTraP2 interpolated the bands from 924 irreducible k-points. The sums over the Fermi surface are at 300 K, without spin–orbit coupling. The plasma frequency is Drude's, unscreened. All electrons are taken to have one mean free path λ, which isn't calculated. Correlations that make electrons heavier are left out.", "These are the figures of the magnetic order that is given, and can change much with that order.", "The remaining notes are on the crystal's structure and ground state.", "Without a U, r²SCAN can turn an insulating sulfide or selenide with moments into a metal, as r²SCAN did GaV₄S₈ in our tests, though most such metals had no gap in HSE06 either."], "caution": "The crystal's structure or ground state is in some doubt; see the notes after the results.", "structure": {"cell": {"a": 8.193, "b": 3.529, "c": 8.726, "beta": 112.16}, "sites": [["Ni", "2e", 0.0866, 0.25, 0.099], ["In", "2e", 0.2374, 0.25, 0.7374], ["Ti", "2e", 0.6947, 0.25, 0.6665], ["S", "2e", 0.1162, 0.25, 0.3644], ["S", "2e", 0.5313, 0.25, 0.3555], ["S", "2e", 0.7865, 0.25, 0.9608]], "relaxed_in": "r²SCAN", "starting_structure": "a calculated one from the Alexandria database"}, "values": {"plasma_frequency_eV": 1.64, "rms_fermi_velocity_1e5_m_per_s": 2.15, "resistivity_times_mean_free_path_1e-16_ohm_m2": 42.8, "lowest_plasma_frequency_eV": 0.79, "highest_plasma_frequency_eV": 2.42, "resistivity_times_mean_free_path_along_best_axis_1e-16_ohm_m2": 20.6, "resistivity_times_mean_free_path_along_worst_axis_1e-16_ohm_m2": 153}, "ground_state": {"method": "r²SCAN", "program": "dft", "energy_above_hull_meV_per_atom": 85, "magnetic_order": "antiferromagnetic", "kind_of_order_is_decided_in_this_method": false}, "notes_on_the_results": {"notes": ["The plasma frequency is 2.42 eV along b, 1.28 at 12° from c and 0.79 at 12° from the normal to the bc plane, with a root mean square of 1.64. On their own k-mesh, these sums have 0.44 states per eV and atom at the Fermi level.", "The resistivity times λ is 20.6 × 10⁻¹⁶ Ω m² along b, 66.2 at 12° from c and 153 at 12° from the normal to the bc plane, with a harmonic mean of 42.8.", "The remaining notes are on the crystal's structure and ground state.", "The magnetic order is undecided, since the lowest states are too close to rank with confidence. DFT often gives a metal weak moments that the real one lacks, so this one's may not be real."]}, "run_times": {"this_property": ["r²SCAN single point with band energies, 9 runs (24 atoms, 200 k-points, spin-polarised): from 70 s (bands at 52 k-points) to 3.7 min (bands at 320 k-points) on 16 vCPUs, summing to 20 min.", "BoltzTraP2, band interpolation and Boltzmann transport, 4 runs (24 atoms, 20 bands): from 3 s (52 irreducible k-points) to 11 s (924 irreducible k-points) on 4 vCPUs (AMD EPYC), summing to 23 s.", "Together these used 5.4 vCPU-hours."]}}